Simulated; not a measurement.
{"film": "amorphous SiO₂ with one OH group to six Si", "guest": "Nb", "method": "Plane-wave PAW DFT in our DFT code, at Γ, in fixed periodic cells with one added atom of the guest. Many starts were proposed by a learned potential, and r²SCAN found every structure here, with a cutoff of 330 eV, coarse grids and a held total spin. Energies are single points at those structures, with a free spin and the program's search for lower electronic states, in r²SCAN, r²SCAN+rVV10 and PBEsol at 570 eV, and in HSE06 and DD-PBE0 at 510 eV. (The cutoffs are smooth, and the program's warnings quote their upper ends, 10% higher.) Another method may prefer another site, spin or path than r²SCAN's. DD-PBE0 is PBE0 with 1/ε∞ of exact exchange, here 0.47. A full shell with a wide gap was tested for a magnetic state only in r²SCAN. There is no spin–orbit coupling, and no thermal or zero-point term. A cell's highest filled and lowest empty Kohn–Sham levels are given where they lie at the guest, shifted for its images, which can put them outside the gap.", "cells": "The film is modelled by 5 periodic cells, with no surface, which were chosen from 12 for a low energy and a wide gap. Each was built from chosen groups, with no dangling bond, by Wooten, Winer and Weaire's bond switching on our own rough springs, at a chosen 2.15 g/cm³, so its chemistry is assumed, and a deposited film has more defects. The learned potential PET-MAD-S 1.6 then relaxed each, with or without a brief anneal, and kept whichever of 60 or more local disturbances lowered it, and r²SCAN+rVV10 relaxed it to zero stress. This record uses 3 of them.", "check_against_measurements": "We found no measured energy of solution or charge level to check these against. Ten ions' bonds in silica, two silicate glasses and As₂Se₃ were a mean of 3.7% from those in X-ray absorption, and mostly too long, which missed our mark of 3%. The measured ions have compensating charges nearby, which these lack, and six are in a glass of another composition.", "known_errors": "Cells scatter by a median 0.14 eV, and in 10 trials another seed's first search moved the stablest energy by a mean of 0.15 eV (each about 6% of a typical one), and at worst by 0.65 eV. In cells four times as large, 9 energies at charge +1 moved by a mean of 0.02 eV (about 1%), 16 at +2 by 0.10 eV (2%), and 10 at higher charges by 0.25 eV (5%), and at worst by 0.53 eV. About a tenth of charged sites have a potential that is centred away from the guest, and can be further off. VASP's r²SCAN, at the same structures, differed from 21 energies of solution by a mean of 0.04 eV (1.5%). A search twice as hard found a site over 0.1 eV lower for 16 of 81 charges, and ended that much higher for 3. Real films have rarer and deeper sites, and other defects, than a few small cells do, and their density may differ.", "film_alone": {"atoms_in_a_cell": {"Si": 36, "O": 75, "H": 6}, "density_g_per_cm3": 2.2, "r²SCAN_permittivity_at_Γ_as_a_median_of_three_cells": {"static": 3.94, "optical": 2.13}, "gap_at_Γ_eV": {"r²SCAN": 6.36, "r²SCAN+rVV10": 6.23, "PBEsol": 5.64, "HSE06": 7.5, "DD-PBE0": 10.59}}, "definitions": "An energy of solution is that of moving one atom from its own crystal (bcc Nb, relaxed in each semilocal method on a dense mesh), or from the vacuum, to the lowest site found in a cell. Any electrons go to or from the middle of that method's gap. A real contact sets another Fermi level, and each eV higher adds the charge × 1 eV, so a negative energy needn't mean that the metal dissolves. A charge is the whole cell's, and needn't be the guest's oxidation state. Its images are corrected by Kumagai and Oba's scheme. Charges from 0 to +3 were tried. A learned potential relaxed over 100 starts in a cell, in its voids and its bonds, and at each charge r²SCAN relaxed the lowest few and some others. In cell 2 r²SCAN also started from low sites found there for Sc and Ta. In cell 1 r²SCAN also started from low sites found there for V and Ta. The guest replaces no atom, so a slow reaction with the film could end lower. A charge has values only if r²SCAN leaves no loose electron, hole or spin in the film in at least half of the cells, though the film's own bonds may take up or give a pair of electrons. A level under 0 or over the gap lies in a band. Two of the film's atoms count as bonded up to 0.33 Å over their covalent radii's sum, unless both are Si, Ge, B or P and they share two or more N, O or C neighbours. A bond is listed as broken or made only if their distance also changes by over 0.5 Å, and a metal's contacts with metals, Si or Ge aren't listed.", "stablest_charge_at_mid-gap": {"r²SCAN": "+1", "r²SCAN+rVV10": "+1", "PBEsol": "+1", "HSE06": "+1", "DD-PBE0": "+1"}, "its_mean_energy_of_solution_eV": {"from_its_crystal": {"r²SCAN": 0.52, "r²SCAN+rVV10": 0.42, "PBEsol": 1.06}, "from_the_free_atom": {"r²SCAN": -5.9, "r²SCAN+rVV10": -6.34, "PBEsol": -6.64, "HSE06": -5.58, "DD-PBE0": -5.48}}, "references'_moments_μB": {"the_free_atom": 5.0}, "mean_charge_levels_over_the_valence_edge_eV": {"r²SCAN": {"+3/+2": 0.25, "+2/+1": 1.52, "+1/0": 3.41}, "r²SCAN+rVV10": {"+3/+2": 0.27, "+2/+1": 1.53, "+1/0": 3.41}, "PBEsol": {"+3/+2": 0.17, "+2/+1": 1.17, "+1/0": 3.22}, "HSE06": {"+3/+2": 1.03, "+2/+1": 2.53, "+1/0": 4.22}, "DD-PBE0": {"+3/+2": 2.67, "+2/+1": 4.6, "+1/0": 5.95}}, "methods_agree_on": {"the_stablest_charge": true, "the_sign_from_its_crystal": true, "the_sign_from_the_free_atom": true}, "by_charge": {"0": {"mean_from_its_crystal_eV": {"r²SCAN": 0.75, "r²SCAN+rVV10": 0.71, "PBEsol": 1.46}, "mean_from_the_free_atom_eV": {"r²SCAN": -5.67, "r²SCAN+rVV10": -6.05, "PBEsol": -6.24, "HSE06": -5.12, "DD-PBE0": -4.82}, "r²SCAN_lowest_sites": {"cell 1": {"from_its_crystal_eV": 0.65, "film's_bonds_changed": {"broken": {"Si–O": 1, "O–H": 2}, "made": {"Si–H": 1}}, "neighbours_Å": "H 1.78, O 1.90, O 1.97, O 1.98, O 2.29, O 2.34", "guest's_Bader_charge_e": 2.36, "cell's_moment_μB": 1.0, "guest's_Hirshfeld_moment_μB": 0.81, "highest_filled_level": {"over_the_film's_valence_edge_eV": 3.95, "share_on_the_guest": 0.64}, "lowest_empty_level": {"over_the_film's_valence_edge_eV": 5.38, "share_on_the_guest": 0.63}, "atoms_within_3.6_Å_of_the_guest_xyz": "H -0.31 1.38 -1.08; O 1.78 -0.05 -0.67; O -0.73 -1.77 -0.46; O -0.50 -0.47 1.86; O 0.40 1.85 1.29; O -2.27 0.55 0.02; H -2.30 1.53 0.10; Si 3.03 -0.95 -0.18; Si -2.08 -2.46 0.07; Si -0.06 3.26 0.58; Si -1.79 -1.04 2.60; O 2.81 -1.30 1.40; Si 0.66 1.60 2.95; O 1.51 0.26 3.20"}, "cell 2": {"from_its_crystal_eV": 0.33, "film's_bonds_changed": {"broken": {"Si–O": 2, "O–H": 3}, "made": {"Si–O": 2, "H–H": 1}}, "neighbours_Å": "H 1.75, O 1.92, O 1.93, O 1.96, O 2.45", "guest's_Bader_charge_e": 2.3, "cell's_moment_μB": 1.0, "guest's_Hirshfeld_moment_μB": 0.82, "highest_filled_level": {"over_the_film's_valence_edge_eV": 3.62, "share_on_the_guest": 0.66}, "lowest_empty_level": {"over_the_film's_valence_edge_eV": 4.97, "share_on_the_guest": 0.64}, "atoms_within_3.6_Å_of_the_guest_xyz": "H 1.34 -1.13 0.14; O 1.24 1.43 0.30; O -0.86 -0.94 -1.44; O -0.95 -0.33 1.68; O -1.62 1.79 -0.45; Si -0.74 -0.30 -2.93; Si -0.13 -1.09 2.86; O 0.68 0.49 -2.97; Si 2.85 1.40 0.56; O 1.26 -0.26 3.14; O 0.31 -2.59 2.35; Si -2.59 1.64 -1.80; Si -1.57 3.21 0.44"}, "cell 3": {"from_its_crystal_eV": 1.28, "film's_bonds_changed": {"broken": {"Si–O": 1, "O–H": 2}, "made": {"Si–O": 1}}, "neighbours_Å": "H 1.73, H 1.77, O 1.93, O 1.95, O 2.27, O 2.71", "guest's_Bader_charge_e": 2.11, "cell's_moment_μB": 1.0, "guest's_Hirshfeld_moment_μB": 0.84, "highest_filled_level": {"over_the_film's_valence_edge_eV": 3.9, "share_on_the_guest": 0.64}, "lowest_empty_level": {"over_the_film's_valence_edge_eV": 5.27, "share_on_the_guest": 0.64}, "atoms_within_3.6_Å_of_the_guest_xyz": "H -0.55 -0.71 -1.48; H -1.64 0.33 -0.58; O 1.52 0.54 -1.07; O 0.60 -1.82 0.36; O -0.81 2.03 0.62; O 1.52 0.25 2.22; Si -1.98 2.09 -0.67; Si 2.07 -2.45 0.25; Si 1.90 0.56 -2.64; O -1.56 1.87 -2.23; H 1.41 0.98 2.85; Si 0.00 3.24 1.45"}}}, "+1": {"mean_from_its_crystal_eV": {"r²SCAN": 0.52, "r²SCAN+rVV10": 0.42, "PBEsol": 1.06}, "mean_from_the_free_atom_eV": {"r²SCAN": -5.9, "r²SCAN+rVV10": -6.34, "PBEsol": -6.64, "HSE06": -5.58, "DD-PBE0": -5.48}, "r²SCAN_lowest_sites": {"cell 1": {"from_its_crystal_eV": 0.54, "charge_correction_in_that_eV": 0.44, "film's_bonds_changed": {"broken": {"Si–O": 1, "O–H": 2}, "made": {"Si–O": 1}}, "neighbours_Å": "H 1.71, H 1.72, O 1.89, O 1.93, O 2.28, O 2.39, O 2.41", "guest's_Bader_charge_e": 2.36, "cell's_moment_μB": 0, "highest_filled_level": {"over_the_film's_valence_edge_eV": 0.59, "share_on_the_guest": 0.31}, "lowest_empty_level": {"over_the_film's_valence_edge_eV": 3.84, "share_on_the_guest": 0.59}, "atoms_within_3.6_Å_of_the_guest_xyz": "H -0.31 -0.98 -1.37; H -0.22 0.50 -1.63; O 1.75 -0.71 -0.06; O -1.74 -0.59 0.60; O 0.86 2.12 -0.01; O -1.54 1.83 0.13; O 0.21 0.69 2.30; Si -2.72 0.69 0.35; H 0.73 1.49 2.49; Si -0.51 3.08 0.08; O 0.22 -3.16 0.38; Si 3.19 -0.06 0.34; O 0.42 -1.83 2.60; Si 0.28 -0.49 3.47; Si 2.35 2.57 -0.66; O 3.01 0.32 1.90"}, "cell 2": {"from_its_crystal_eV": 0.32, "charge_correction_in_that_eV": 0.43, "film's_bonds_changed": {"broken": {"Si–O": 2, "O–H": 3}, "made": {"Si–O": 2, "H–H": 1}}, "neighbours_Å": "H 1.75, O 1.83, O 1.87, O 1.88, O 2.22", "guest's_Bader_charge_e": 2.68, "cell's_moment_μB": 0, "highest_filled_level": {"over_the_film's_valence_edge_eV": -0.71, "share_on_the_guest": 0.09}, "lowest_empty_level": {"over_the_film's_valence_edge_eV": 2.97, "share_on_the_guest": 0.64}, "atoms_within_3.6_Å_of_the_guest_xyz": "H 1.33 -1.12 -0.14; O -0.68 -0.68 1.56; O 1.39 1.23 0.25; O -0.64 -0.87 -1.54; O -1.31 1.66 -0.70; Si 0.19 -1.36 2.82; Si -0.46 -0.40 -3.11; Si 3.05 1.20 0.38; O -0.98 2.68 1.75; O 1.53 -0.45 2.97; O 0.96 0.34 -3.21; Si -1.30 3.10 0.23; Si -2.34 1.52 -2.06"}, "cell 3": {"from_its_crystal_eV": 0.7, "charge_correction_in_that_eV": 0.45, "film's_bonds_changed": {"broken": {"Si–O": 1, "O–H": 2}, "made": {"Si–O": 1}}, "neighbours_Å": "H 1.71, H 1.72, O 1.86, O 1.86, O 2.33, O 2.58", "guest's_Bader_charge_e": 2.38, "cell's_moment_μB": 0, "highest_filled_level": {"over_the_film's_valence_edge_eV": 0.19, "share_on_the_guest": 0.24}, "lowest_empty_level": {"over_the_film's_valence_edge_eV": 3.29, "share_on_the_guest": 0.63}, "atoms_within_3.6_Å_of_the_guest_xyz": "H -0.54 -0.76 -1.44; H -1.67 -0.12 -0.40; O 0.50 -1.73 0.46; O 1.33 0.63 -1.15; O -0.93 2.06 0.57; O 1.37 0.30 2.16; O -1.39 1.84 -2.07; Si 1.99 -2.43 0.29; Si -2.05 2.36 -0.69; H 1.23 1.03 2.78; Si 1.86 0.63 -2.71; O 2.96 -1.56 1.26; Si -0.14 3.26 1.49"}}}, "+2": {"mean_from_its_crystal_eV": {"r²SCAN": 2.18, "r²SCAN+rVV10": 2.01, "PBEsol": 2.71}, "mean_from_the_free_atom_eV": {"r²SCAN": -4.24, "r²SCAN+rVV10": -4.75, "PBEsol": -5.0, "HSE06": -4.37, "DD-PBE0": -4.78}, "r²SCAN_lowest_sites": {"cell 1": {"from_its_crystal_eV": 1.64, "charge_correction_in_that_eV": 1.66, "film's_bonds_changed": {"broken": {"Si–O": 1, "O–H": 2}, "made": {"Si–O": 1, "H–H": 1}}, "neighbours_Å": "O 1.85, O 1.90, O 2.16, O 2.22, O 2.25, O 2.35", "guest's_Bader_charge_e": 2.5, "cell's_moment_μB": 1.0, "guest's_Hirshfeld_moment_μB": 0.83, "highest_filled_level": {"over_the_film's_valence_edge_eV": 0.59, "share_on_the_guest": 0.7}, "lowest_empty_level": {"over_the_film's_valence_edge_eV": 2.01, "share_on_the_guest": 0.65}, "atoms_within_3.6_Å_of_the_guest_xyz": "O -1.83 -0.08 -0.27; O 1.32 -0.77 -1.13; O -0.25 0.86 1.96; O -0.13 -1.58 1.55; O 0.19 2.02 -0.98; O 2.17 0.40 0.80; Si 2.73 -0.06 -0.72; H 0.10 1.71 2.29; H -0.95 -0.50 -2.72; Si -0.29 -0.56 2.87; H -0.68 0.16 -2.92; O -0.26 -3.09 -0.51; Si -3.11 0.91 -0.61; Si -0.27 -3.21 1.09; Si -1.07 3.17 -0.83; O 2.79 1.33 -1.54; Si 1.71 2.54 -1.62; O -2.44 2.34 -0.93"}, "cell 2": {"from_its_crystal_eV": 2.87, "charge_correction_in_that_eV": 1.65, "film's_bonds_changed": {"broken": {"O–H": 1}}, "neighbours_Å": "H 1.76, O 1.90, O 2.13, O 2.29, O 2.30, O 2.41, O 2.49", "guest's_Bader_charge_e": 2.31, "cell's_moment_μB": 1.0, "guest's_Hirshfeld_moment_μB": 0.86, "highest_filled_level": {"over_the_film's_valence_edge_eV": 0.58, "share_on_the_guest": 0.71}, "lowest_empty_level": {"over_the_film's_valence_edge_eV": 1.92, "share_on_the_guest": 0.66}, "atoms_within_3.6_Å_of_the_guest_xyz": "H 1.20 -0.25 1.26; O -0.01 0.85 -1.69; O -0.08 1.88 1.01; O 1.44 -1.58 -0.84; O -1.34 -1.17 1.46; O -2.28 -0.42 -0.65; O 1.97 1.46 -0.43; H 2.20 -1.72 -0.25; Si 1.53 1.37 -2.02; Si 1.51 2.48 0.77; Si -2.82 -1.26 0.66; Si 1.73 -1.39 -2.50; Si -1.54 2.72 1.28; O 0.24 -1.58 -2.99; O 2.27 0.12 -2.73; O -2.52 1.62 1.92"}, "cell 3": {"from_its_crystal_eV": 2.05, "charge_correction_in_that_eV": 1.68, "film's_bonds_changed": {"broken": {"Si–O": 1, "O–H": 2}, "made": {"Si–O": 1, "H–H": 1}}, "neighbours_Å": "O 1.79, O 1.90, H 2.12, O 2.15, O 2.29", "guest's_Bader_charge_e": 2.45, "cell's_moment_μB": 1.0, "guest's_Hirshfeld_moment_μB": 0.79, "highest_filled_level": {"over_the_film's_valence_edge_eV": -0.11, "share_on_the_guest": 0.61}, "lowest_empty_level": {"over_the_film's_valence_edge_eV": 1.42, "share_on_the_guest": 0.64}, "atoms_within_3.6_Å_of_the_guest_xyz": "O 1.01 0.40 -1.42; O 0.34 -1.86 0.14; H -1.76 -0.44 -1.10; H -1.41 -1.13 -1.14; O 1.12 0.20 1.83; O -1.04 2.00 0.39; H 0.94 0.95 2.43; Si 1.85 -2.54 0.02; O -1.47 1.77 -2.26; Si -2.14 2.31 -0.90; O 2.78 -1.62 1.01; Si 2.19 -1.07 2.40; O 1.18 3.20 0.60; Si -0.25 3.21 1.31; Si 1.73 0.51 -2.97"}}}, "+3": {"mean_from_its_crystal_eV": {"r²SCAN": 5.11, "r²SCAN+rVV10": 4.86, "PBEsol": 5.35}, "mean_from_the_free_atom_eV": {"r²SCAN": -1.31, "r²SCAN+rVV10": -1.9, "PBEsol": -2.35, "HSE06": -1.64, "DD-PBE0": -2.16}, "r²SCAN_lowest_sites": {"cell 1": {"from_its_crystal_eV": 4.63, "charge_correction_in_that_eV": 3.68, "film's_bonds_changed": {"broken": {"Si–O": 1, "O–H": 2}, "made": {"Si–O": 1, "H–H": 1}}, "neighbours_Å": "O 1.80, O 1.84, O 2.11, O 2.12, O 2.14, O 2.27", "guest's_Bader_charge_e": 2.87, "cell's_moment_μB": 0, "lowest_empty_level": {"over_the_film's_valence_edge_eV": -0.27, "share_on_the_guest": 0.67}, "atoms_within_3.6_Å_of_the_guest_xyz": "O -1.75 -0.11 -0.42; O 1.23 -0.74 -1.16; O 0.20 1.94 -0.81; O -0.28 0.90 1.90; O -0.12 -1.50 1.53; O 2.10 0.37 0.79; H 0.18 1.73 2.19; Si 2.72 -0.09 -0.72; Si -0.31 -0.50 2.88; H -0.90 -0.47 -2.83; O -0.27 -3.05 -0.49; H -0.72 0.22 -3.02; Si -3.12 0.89 -0.62; Si -0.30 -3.21 1.11; O 2.78 1.28 -1.54; Si 1.72 2.51 -1.57; Si -1.09 3.17 -0.73; O -2.42 2.31 -0.89"}, "cell 2": {"from_its_crystal_eV": 5.19, "charge_correction_in_that_eV": 3.66, "film's_bonds_changed": "none", "neighbours_Å": "O 2.17, O 2.18, O 2.20, O 2.23, O 2.45, O 2.45, O 2.47", "guest's_Bader_charge_e": 2.13, "cell's_moment_μB": 2.0, "guest's_Hirshfeld_moment_μB": 1.68, "highest_filled_level": {"over_the_film's_valence_edge_eV": -0.89, "share_on_the_guest": 0.74}, "lowest_empty_level": {"over_the_film's_valence_edge_eV": 0.87, "share_on_the_guest": 0.72}, "atoms_within_3.6_Å_of_the_guest_xyz": "O -2.14 -0.32 -0.20; O 0.15 1.43 -1.63; O 0.11 1.71 1.37; O 1.74 -1.37 -0.27; O 0.19 -1.33 -2.05; O -1.11 -1.11 1.88; O 2.04 1.38 -0.15; H -0.45 1.48 -2.39; H 2.52 -1.48 0.30; Si 1.83 1.53 -1.77; Si 1.84 -1.32 -1.96; Si -2.62 -1.21 1.17; Si 1.63 2.43 1.07; O 2.33 0.14 -2.42; Si -2.99 0.10 -1.64; Si -1.29 2.65 1.73; O -1.78 3.05 0.26"}, "cell 3": {"from_its_crystal_eV": 5.52, "charge_correction_in_that_eV": 3.7, "film's_bonds_changed": {"broken": {"Si–O": 1, "O–H": 2}, "made": {"Si–O": 1, "H–H": 1}}, "neighbours_Å": "O 1.76, O 1.83, O 2.07, O 2.14, H 2.30, O 2.46", "guest's_Bader_charge_e": 2.81, "cell's_moment_μB": 0, "lowest_empty_level": {"over_the_film's_valence_edge_eV": -0.45, "share_on_the_guest": 0.62}, "atoms_within_3.6_Å_of_the_guest_xyz": "O 0.78 0.14 -1.57; O 0.15 -1.82 0.12; O 1.23 -0.05 1.66; O -1.57 1.45 0.20; H -1.73 -0.72 -1.33; H -1.96 -1.06 -0.69; O 0.64 2.35 0.40; H 1.59 0.78 2.03; Si -0.81 2.74 1.11; Si 1.49 -2.91 -0.08; O -1.92 1.25 -2.47; Si 1.97 -1.56 2.32; Si -2.69 1.78 -1.16; O 2.53 -2.20 0.95; Si 1.38 0.14 -3.24"}}}}, "doubts": ["Some of these results are doubtful; see the notes after them."], "notes_on_the_results": {"doubts": ["At charge +1 in cell 1, the film ends 0.33 eV lower in r²SCAN once the guest is taken out again, and that gain isn't counted.", "At charge +2 in cell 1, the film ends 0.34 eV lower in r²SCAN once the guest is taken out again, and that gain isn't counted.", "At charge +3 in cell 1, the film ends 0.34 eV lower in r²SCAN once the guest is taken out again, and that gain isn't counted.", "At charge +3, the cells' sites rank quite differently in HSE06 and DD-PBE0 than in r²SCAN, so the mean there is probably too high, and its levels unsure."]}, "run_times": ["the guest's starting places, by geometry alone, 3 runs: 9 to 10 s each on 4 vCPUs (AMD EPYC 9755).", "relaxations with a learned potential, and not DFT, 24 runs (118 atoms): 5 to 28 s each on one shared H100.", "relaxations at each charge, in r²SCAN at the searches' cutoff, in our DFT code, 3 runs (118 atoms): 196 to 214 s each on one H100.", "relaxations at each charge, in r²SCAN at the searches' cutoff, in our DFT code, 11 runs (118 atoms): 232 to 2,989 s each on 4 vCPUs (AMD EPYC, AMD EPYC 9755, Intel Xeon).", "relaxations of the film with the guest taken out, in r²SCAN at the searches' cutoff, in our DFT code, 6 runs (117 atoms): 438 to 1,047 s each on 4 vCPUs (AMD EPYC 9755).", "single points in r²SCAN, with the search for lower states, in our DFT code, 6 runs (117 atoms): 125 to 708 s each on 8 vCPUs (AMD EPYC 9755).", "single points in r²SCAN, then r²SCAN+rVV10, then PBEsol, with the search for lower states, in our DFT code, 15 runs (117 to 118 atoms): 43 to 509 s each on 8 vCPUs (AMD EPYC, AMD EPYC 9755, Intel Xeon).", "single points in HSE06, then DD-PBE0, with the search for lower states, in our DFT code, 3 runs (117 atoms): 13 to 15 s each on one H200.", "single points in HSE06, then DD-PBE0, with the search for lower states, in our DFT code, 12 runs (118 atoms): 28 to 50 s each on one H100.", "the free atom in r²SCAN, in our DFT code (1 atoms): 62 s on 8 vCPUs (AMD EPYC).", "the free atom in r²SCAN+rVV10, in our DFT code (1 atoms): 88 s on 8 vCPUs (AMD EPYC).", "the free atom in PBEsol, in our DFT code (1 atoms): 135 s on 8 vCPUs (AMD EPYC).", "the free atom in HSE06, in our DFT code (1 atoms): 79 s on 8 vCPUs (AMD EPYC).", "the free atom in DD-PBE0, in our DFT code (1 atoms): 145 s on 8 vCPUs (AMD EPYC 9755).", "the guest's own crystal, relaxed in r²SCAN, in our DFT code (1 atoms): 11 s on 8 vCPUs (AMD EPYC).", "the guest's own crystal, relaxed in r²SCAN+rVV10, in our DFT code (1 atoms): 13 s on 8 vCPUs (AMD EPYC).", "the guest's own crystal, relaxed in PBEsol, in our DFT code (1 atoms): 10 s on 8 vCPUs (AMD EPYC)."]}